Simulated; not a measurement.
{"formula": "FeV2O6", "space_group": "P1", "property": "magnetic ground state among collinear orders", "method": {"name": "r²SCAN+U (U = 2.5 eV on Fe and 1 eV on V)", "program": "dft", "known_error": "On oxides and halides with a U in our tests, it told rightly whether a magnet has a net moment or is an antiferromagnet in 158 of 184, missed measured ordered moments by 0.3 μB on average, and gave an order to 10 of 11 that really have none. Its competing phases and elements may have used any of our builds. Put on one zero, their energies agreed within 0.13 meV per atom in nine of ten, but about one magnetic run in fifty ended in another state."}, "notes": ["The moments are spins alone, and a site's is that within a sphere whose radius is about 0.4 of its atom's shortest bond.", "A label such as O2 counts that element's sites, in the structure's order.", "In our tests on oxides, the gap in r²SCAN with a U missed measured ones by 0.5 eV on average, and was about as often too wide as too narrow."], "caution": "Some of these results are doubtful; see the notes after them.", "values": {"magnetic_order": "antiferromagnetic", "kind_of_order_is_decided_in_this_method": true, "net_moment_μB_per_formula_unit": 0.0, "site_moments_μB": {"Fe": [3.42, -3.42], "O2": [0.03, -0.03], "O5": [0.03, -0.03], "O6": [0.03, -0.03]}, "list_of_orders": [{"order": "the ground state's order (spins opposed in all of the Fe–Fe pairs at 5.17 Å, all at 5.34 Å and all at 5.51 Å)", "energy_meV_per_magnetic_atom": -1.5}, {"order": "spins opposed in all of the Fe–Fe pairs at 5.17 Å, none at 5.34 Å and all at 5.51 Å", "energy_meV_per_magnetic_atom": -1.4}, {"order": "spins opposed in none of the Fe–Fe pairs at 5.17 Å, all at 5.34 Å and all at 5.51 Å", "energy_meV_per_magnetic_atom": -1.1}, {"order": "spins opposed in none of the Fe–Fe pairs at 5.17 Å, none at 5.34 Å and all at 5.51 Å", "energy_meV_per_magnetic_atom": -1.0}, {"order": "parallel spins", "energy_meV_per_magnetic_atom": 0}]}, "structure": {"cell": {"a": 5.169, "b": 5.34, "c": 5.507, "alpha": 62.82, "beta": 87.97, "gamma": 90.36}, "sites": [["Fe", "1a", 0, 0, 0], ["V", "1a", 0.0104, 0.2404, 0.3818], ["V", "1a", 0.5029, 0.9906, 0.5218], ["O", "1a", 0.0187, 0.5854, 0.2179], ["O", "1a", 0.2434, 0.1245, 0.6699], ["O", "1a", 0.2585, 0.097, 0.2447], ["O", "1a", 0.4942, 0.6599, 0.6809], ["O", "1a", 0.7649, 0.1124, 0.6706], ["O", "1a", 0.7633, 0.1074, 0.2348]], "relaxed_in": "r²SCAN+U (U = 2.5 eV on Fe and 1 eV on V)", "starting_structure": "a calculated one from the Alexandria database"}, "ground_state": {"method": "r²SCAN+U", "program": "dft", "energy_above_hull_meV_per_atom": 106}, "notes_on_the_results": {"notes": ["By their coarse meshes of k-points, the list's energies can be several meV off.", "Started from a learned potential's guess instead, DFT relaxes the crystal into another form, with space group Amm2 and 14.69 Å³ per atom, which is 32 meV per atom lower. That form is antiferromagnetic, with moments of up to 3.84 μB within atomic spheres.", "Another structure of this formula, one from the Materials Project in space group C2/c, lies 91 meV per atom below the crystal.", "Spins are opposed in all of the Fe–Fe pairs at 5.17 Å and in all at 5.34 Å. The spins form alternating (111) layers, 3.5 Å apart.", "This is the lowest state found from nine collinear starts. The list's distances and energies, per Fe, are from rougher runs with fewer k-points, on the structure relaxed from parallel spins. With the full k-points, and relaxed only where that promised a gain, this state lies 1.5 meV per Fe below parallel spins. Relaxing this order promised next to no gain, so its structure is the one to which the parallel start relaxed. The list leaves out further states, from 0.0 up.", "The electrons with a U may settle in several states, and this is the lowest that a search found in this cell."]}}